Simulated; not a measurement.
{"formula": "BaTa2O6", "space_group": "P-31m", "property": "Seebeck coefficient against doping and temperature", "of": {"carriers": "holes"}, "method": {"name": "Boltzmann equation at a constant relaxation time, on r²SCAN's bands with spin–orbit coupling", "program": "The DFT code and BoltzTraP2 26.3.1", "known_error": "In our only tests with gaps over 1 eV in r²SCAN, on three oxides and TiCoSb, whose gaps reach 2.2 eV, it fell short of all 14 measured coefficients, typically by a third."}, "notes": ["BoltzTraP2 interpolated the bands from 58 k-points that symmetry leaves distinct, and misses further points near the edges by about 3 meV.", "Each mass is that of one parabolic band with as many holes and the same conductivity or Seebeck coefficient.", "The values without an axis are for grains of all orientations side by side.", "While one sign of carrier conducts, the coefficient depends on how the relaxation time changes with energy, and not on its length. The second set of values has scattering in proportion to the density of states, which in doped crystals missed measurements by more, nearly always falling short, and sometimes had the wrong sign.", "Doping only moves the Fermi level in the static crystal's bands, which is crude at 10²¹ per cm³. Phonon drag and polarons are left out, and whether the crystal can be so doped or so heated isn't calculated.", "The remaining notes are on the crystal's structure and ground state.", "In a wide-gap oxide of Ti, V, Nb, Ta, Mo or W, the gap in r²SCAN is typically 0 to 15% below the measured edge of absorption, by our tests."], "values": {"net_doping_per_cm3": [1e+18, 1e+19, 1e+20, 1e+21], "seebeck_coefficient_microvolt_per_K": {"300 K": [517, 321, 145, 80], "600 K": [647, 450, 264, 142], "900 K": [747, 549, 356, 191]}, "seebeck_coefficient_with_scattering_by_density_of_states_microvolt_per_K": {"300 K": [456, 262, 94, -35], "600 K": [556, 358, 169, 12], "900 K": [633, 435, 240, 64]}, "seebeck_coefficient_by_axis_microvolt_per_K": {"a": {"300 K": [519, 323, 147, 68], "600 K": [641, 444, 256, 127], "900 K": [734, 536, 343, 177]}, "c": {"300 K": [511, 315, 141, 105], "600 K": [660, 464, 282, 172], "900 K": [770, 573, 380, 214]}}, "conductivity_over_relaxation_time_1e18_per_ohm_m_s": {"300 K": [0.022, 0.22, 2.0, 14], "600 K": [0.017, 0.17, 1.6, 11], "900 K": [0.011, 0.11, 1.1, 8.6]}, "conductivity_over_relaxation_time_by_axis_1e18_per_ohm_m_s": {"a": {"300 K": [0.023, 0.22, 2.2, 14], "600 K": [0.017, 0.17, 1.6, 11], "900 K": [0.011, 0.11, 1.1, 8.1]}, "c": {"300 K": [0.02, 0.2, 1.8, 13], "600 K": [0.016, 0.16, 1.5, 12], "900 K": [0.011, 0.11, 1.1, 9.7]}}, "fermi_level_below_the_valence_band_top_eV": {"300 K": [-0.09, -0.03, 0.05, 0.21], "600 K": [-0.25, -0.13, 0.0, 0.16], "900 K": [-0.46, -0.28, -0.1, 0.1]}, "conductivity_mass_in_electron_masses": {"300 K": [1.3, 1.3, 1.4, 2.0], "600 K": [1.7, 1.7, 1.8, 2.5], "900 K": [2.5, 2.5, 2.6, 3.3]}, "seebeck_mass_in_electron_masses": {"300 K": [1.2, 1.2, 1.3, 2.8], "600 K": [1.6, 1.7, 1.8, 2.8], "900 K": [2.4, 2.4, 2.4, 3.0]}, "highest_power_factor_over_relaxation_time_1e10_W_per_m_K2_s": {"300 K": 8.8, "600 K": 23, "900 K": 32}, "doping_at_that_power_factor_per_cm3": {"300 K": 1e+21, "600 K": 1e+21, "900 K": 1e+21}, "seebeck_coefficient_at_that_power_factor_microvolt_per_K": {"300 K": 80, "600 K": 142, "900 K": 191}, "with_a_coefficient_of_at_least_100_microvolt_per_K": {"highest_power_factor_over_relaxation_time_1e10_W_per_m_K2_s": {"300 K": 4.4}, "doping_at_that_power_factor_per_cm3": {"300 K": 2e+20}, "seebeck_coefficient_at_that_power_factor_microvolt_per_K": {"300 K": 120}}, "gap_of_these_bands_eV": 4.81}, "structure": {"cell": {"a": 5.351, "c": 5.679}, "sites": [["Ba", "1a", 0, 0, 0], ["Ta", "2d", "1/3", "2/3", 0.5], ["O", "6k", 0.3953, 0, 0.303]], "relaxed_in": "r²SCAN", "starting_structure": "a calculated one from the Alexandria database"}, "ground_state": {"method": "r²SCAN", "program": "dft", "energy_above_hull_meV_per_atom": 17, "magnetic_order": "none"}, "notes_on_the_results": {"notes": ["The bands have a gap of 4.81 eV, against a gap of 4.86 eV without spin–orbit coupling.", "Within 0.3 eV of their top, the valence bands have maxima at Γ (one valley), at a point near k = (0.67, −0.33, 0.14) (2 valleys, shared by 2 bands, 0.22 eV lower) and at L (3 valleys, 0.28 eV lower). Here k is in the reciprocal axes of the conventional cell. Valleys with a barrier of under 15 meV between them count as one.", "The highest power factor is sought among the dopings of 10¹⁷ to 10²¹ per cm³ that give the coefficient the carriers' own sign, and leave the Fermi level within 0.5 eV of the gap. At 300, 600 and 900 K it is still rising at one of those limits. At 300 K its coefficient is under 100 μV/K in size, so the carriers' own conduction of heat would leave a poor thermoelectric.", "The remaining notes are on the crystal's structure and ground state.", "The crystal lies 17 meV per atom above another structure of this formula, one built by analogy with a form of BaNb₂O₆, in space group Pbam."]}, "run_times": {"this_property": ["r²SCAN+SOC single point with band energies, 2 runs (9 atoms, 81 k-points): 10 s (bands at 44 k-points) and 12 s (bands at 54 k-points) on 16 vCPUs (AMD EPYC).", "BoltzTraP2, band interpolation and Boltzmann transport (9 atoms, 13 bands, 58 irreducible k-points): 6 s on 4 vCPUs (AMD EPYC).", "BoltzTraP2, band interpolation and search for valleys (9 atoms, 13 bands, 58 irreducible k-points): 2 s on 4 vCPUs (AMD EPYC).", "Together these used 6.4 vCPU-minutes."]}}